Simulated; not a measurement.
{"formula": "Cs2SrCd2O4", "space_group": "C2/m", "property": "orbital make-up of the electronic states", "method": {"name": "r²SCAN, with Löwdin's projections of the states", "program": "our DFT code", "known_error": "In our tests on 61 crystals, our DFT code and VASP agreed within 0.05 eV on a centre and 1 point on a share nine times in ten, but another choice of orbitals often changes a share by 10 to 60% of itself, and typically moves a centre by 0.1 eV, or by 0.3 for an early metal's d and 0.7 for a metal's p."}, "notes": ["Our DFT code projects the states on free atoms' orbitals, made orthogonal by Löwdin's method, and our own script averages over energy, so counts and shares are approximate.", "A shell's centre is the mean energy of the middle 80% of its filled states, over all its element's atoms, and its marks are the means around their 10% and 90% points. Its count includes its share of the bonds, so a formally empty shell has one too.", "What a shell has below the lowest energy that is counted, as in the 2s bands of N, O and F, is left out, so its count can be short.", "In our tests against measurement (in arXiv:1505.05245 and arXiv:2007.11150), r²SCAN put the d states of Zn and Cd 1.6 to 3.2 eV too high.", "Energies are from the valence-band top, and states are counted down to −12 eV, or −17 for Cs 5p and Cd 4d. A shell may have gaps between its marks, so its centre is a mean and needn't be a level. Weight in a distant band can pull a mark far out, and the centre too.", "The shares of the highest filled and the lowest empty state are means over any states that are degenerate with them. Those within 0.3 eV can differ, since a flatter band nearby can outweigh that state.", "The empty d shell of Sr is projected on for the shares, and not for the counts.", "The empty d shell of Cs isn't projected on, so the other atoms' shares take in part of that weight.", "The d shell of Sr is wide enough to take in part of the neighbours' states, so its weight in the filled states can be too high.", "These states are calculated without spin–orbit coupling, which would split Cs 5p.", "The remaining notes are on the crystal's structure and ground state.", "The gap of an oxide of Zn, Cd, In or tetravalent Sn in r²SCAN is often half the real one."], "caution": "Some of these results are doubtful; see the notes after them.", "structure": {"cell": {"a": 13.7, "b": 3.87, "c": 9.686, "beta": 131.66}, "sites": [["Cs", "4i", 0.1665, 0, 0.7686], ["Sr", "2a", 0, 0, 0], ["Cd", "4i", 0.3668, 0, 0.6347], ["O", "4i", 0.217, 0, 0.338], ["O", "4i", 0.4412, 0, 0.1097]], "relaxed_in": "r²SCAN", "starting_structure": "a guess, made by putting other elements into another crystal's structure, and relaxing or resizing it with learned potentials"}, "values": {"filled_shells": {"Cs 5p": {"electrons_per_atom": 5.9, "centre_eV": -7.82, "lower_mark_eV": -8.5, "upper_mark_eV": -7.1}, "Cd 4d": {"electrons_per_atom": 9.9, "centre_eV": -6.89, "lower_mark_eV": -7.3, "upper_mark_eV": -6.1}, "O 2p": {"electrons_per_atom": 5.3, "centre_eV": -1.16, "lower_mark_eV": -3.5, "upper_mark_eV": -0.2}}, "shares_within_0.3_eV_of_the_valence_band_top_percent": {"O 2p": 89, "Cd 4d": 4, "Sr 4d": 1, "the rest": 5}, "shares_within_0.3_eV_of_the_conduction_band_bottom_percent": {"O 2p": 19, "Cd 4d": 2, "Sr 4d": 1, "the rest": 77}, "shares_of_the_highest_filled_state_percent": {"O 2p": 89, "Cd 4d": 6, "the rest": 5}, "shares_of_the_lowest_empty_state_percent": {"O 2p": 16, "Cd 4d": 3, "Sr 4d": 1, "the rest": 79}}, "ground_state": {"method": "r²SCAN", "program": "our DFT code", "energy_above_hull_meV_per_atom": 0, "magnetic_order": "none"}, "notes_on_the_results": {"notes": ["The highest energy at which Cs 5p holds most of the states is −7.36 eV, with no empty range between that and the next filled states.", "The rest of the states lies in shells that aren't named, such as most elements' outer s, or in no orbital, as between the atoms. At the conduction-band bottom it is so large that the named shells are a poor description. Most metals' empty p shells aren't projected on, so their neighbours' counts and shares take in part of that weight."]}, "run_times": {"this_property": ["Our DFT code, r²SCAN single point with density of states, 2 runs (9 atoms, 7×7×7 k-mesh, 15×15×15 k-mesh for the density of states): 83 to 86 s each on 16 vCPUs (Intel Xeon).", "Of these, the runs added for the analysis of the shells (methods run: r²SCAN) used 23 vCPU-minutes.", "Of these, the runs added for the analysis of the band edges (methods run: r²SCAN) used 22 vCPU-minutes.", "A calculation may also rest on runs that weren't added for it."]}}